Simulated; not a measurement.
{"formula": "SrPd2As2", "space_group": "I4/mmm", "property": "plasma frequency and Fermi velocity", "method": {"name": "r²SCAN", "program": "The DFT code and BoltzTraP2 26.3.1", "known_error": "In our tests on 28 metals, its plasma frequencies missed the measured ones by 13% in the median and were mostly too high, most of all in the magnets Fe and FeSn, at 1.7 and 2.6 times the measured."}, "notes": ["BoltzTraP2 interpolated the bands from 684 irreducible k-points. The sums over the Fermi surface are at 300 K, without spin–orbit coupling. The plasma frequency is Drude's, unscreened. All electrons are taken to have one mean free path λ, which isn't calculated. Correlations that make electrons heavier are left out.", "The remaining notes are on the crystal's structure and ground state.", "A crystal with this formula and space group has been made, but this one began from another, predicted structure, and needn't have the same arrangement of atoms."], "values": {"plasma_frequency_eV": 3.78, "rms_fermi_velocity_1e5_m_per_s": 5.38, "resistivity_times_mean_free_path_1e-16_ohm_m2": 20.8, "lowest_plasma_frequency_eV": 2.29, "highest_plasma_frequency_eV": 4.34, "resistivity_times_mean_free_path_along_best_axis_1e-16_ohm_m2": 16.2, "resistivity_times_mean_free_path_along_worst_axis_1e-16_ohm_m2": 48.3}, "structure": {"cell": {"a": 4.414, "c": 20.576}, "sites": [["Sr", "4e", 0, 0, 0.1229], ["Pd", "4c", 0, 0.5, 0], ["Pd", "4e", 0, 0, 0.3092], ["As", "4d", 0, 0.5, 0.25], ["As", "4e", 0, 0, 0.4313]], "relaxed_in": "r²SCAN", "starting_structure": "a calculated one from the Alexandria database"}, "ground_state": {"method": "r²SCAN", "program": "dft", "energy_above_hull_meV_per_atom": 3, "magnetic_order": "none"}, "notes_on_the_results": {"notes": ["The plasma frequency is 4.34 eV in the ab plane and 2.29 along c, with a root mean square of 3.78. On their own k-mesh, these sums have 0.38 states per eV and atom at the Fermi level.", "The resistivity times λ is 16.2 × 10⁻¹⁶ Ω m² in the ab plane and 48.3 along c, with a harmonic mean of 20.8."]}, "run_times": {"this_property": ["r²SCAN single point with band energies (10 atoms, 243 k-points, bands at 60 k-points): 24 s on 4 vCPUs (Intel Xeon).", "r²SCAN single point with band energies, 6 runs (10 atoms, 243 k-points): from 18 s (bands at 108 k-points) to 38 s (bands at 320 k-points) on 16 vCPUs (Intel Xeon), summing to 2.6 min.", "BoltzTraP2, band interpolation and Boltzmann transport, 4 runs (10 atoms, 5 bands): from 5 s (60 irreducible k-points) to 9 s (684 irreducible k-points) on 4 vCPUs (Intel Xeon), summing to 28 s.", "Together these used 45 vCPU-minutes."]}}